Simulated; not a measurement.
{"formula": "Mo", "space_group": "Im-3m", "property": "sound speeds, the Debye temperature, and rough estimates of the thermal conductivity", "method": {"name": "Christoffel's equation for sound, starting from the crystal as relaxed in r²SCAN+D3", "program": "dft", "run_in": "r²SCAN+D3", "by_quantity": ["Debye temperature, longitudinal speed of sound, transverse speed of sound: r²SCAN+D3, from the elastic constants"], "in_general": "The elastic constants, from strained cells in the ground state's own method, give the speeds and the Debye temperature. Cahill's model gives the conductivity of a glass, and Slack's formula a rough one for the crystal, with no scattering calculated and the anharmonicity guessed from Poisson's ratio. In our test on 51 measured crystals, with r²SCAN's elastic constants, Slack's was typically off by a factor of 2.6, either way. The ground state's own program gives the stresses. Our own scripts fit the elastic constants to them, and apply the published formulas."}, "values": {"longitudinal_sound_speed_of_a_polycrystal_in_km/s": 6.66, "shear_sound_speed_of_a_polycrystal_in_km/s": 3.57, "Debye_mean_of_the_sound_speeds_in_km/s": 3.98, "highest_sound_speed_in_any_direction_in_km/s": 7.03, "lowest_sound_speed_in_any_direction_in_km/s": 3.28, "acoustic_impedance_of_a_polycrystal_in_MRayl": 68.7, "Debye_temperature_from_the_elastic_constants_in_K": 475, "least_lattice_thermal_conductivity_at_300_K_by_Cahill's_model_in_W/(m_K)": 1.05, "lattice_thermal_conductivity_at_300_K_by_Slack's_formula_in_W/(m_K)": null}, "structure": {"cell": {"a": 3.137}, "sites": [["Mo", "2a", 0, 0, 0]], "relaxed_in": "r²SCAN+D3", "starting_structure": "a measured one from the Crystallography Open Database"}, "notes_on_the_results": {"notes": ["Sound, from the elastic constants by the DFT code's r²SCAN+D3: in a polycrystal 6.66 km/s lengthwise and 3.57 in shear, from a bulk modulus of 282 GPa, a shear modulus of 132 GPa and a density of 10.32 g/cm³. Its acoustic impedance is 68.7 MRayl.", "The three waves' speeds in km/s are 7.03, 3.28 and 3.28 along a. Over all directions they range from 3.28 to 7.03.", "Debye temperature: 475 K, from a mean speed of 3.98 km/s, which is over the single crystal's directions and weights the slowest waves most.", "Cahill's model gives 1.05 W/(m K) at 300 K for the conductivity that its lattice would have as a glass, which is roughly the least that it could have.", "In r²SCAN+D3 it is a metal, whose electrons carry and scatter heat, so Slack's estimate is left out."]}, "run_times": {"this_calculation": ["r²SCAN+D3 relaxation in a fixed cell for the elastic constants, 2 runs (1 atom, 30×30×30 k-mesh, 1 step): 5 to 11 s each on 16 vCPUs (AMD EPYC)."]}}